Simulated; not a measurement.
{"formula": "ScZr2Ru3", "space_group": "P4/mmm", "property": "Mössbauer parameters", "of": {"nucleus": "99Ru"}, "method": {"name": "r²SCAN", "program": "dft", "known_error": "In our tests its isomer shifts missed 11 measured ones by 0.06 mm/s on average, of a range of 1.9."}, "notes": ["The parameters are for atoms at rest. Velocities are for the γ ray of 89.4 keV. The coupling is eQVzz, for the excited level's tabulated quadrupole moment Q of +231 mb (Stone, IAEA, INDC(NDS)-0833, 2021). A site's number counts its element's sites in the structure's order.", "The isomer shift is against Ru metal, from the density at the nucleus by a straight line that is fitted to the measured shifts of 11 sites. Four of those are complex ions, which we calculated in salts of our own choice. We haven't compared this nucleus's calculated couplings with measured ones."], "caution": "Some of these results are doubtful; see the notes after them.", "structure": {"cell": {"a": 3.242, "c": 9.71}, "sites": [["Sc", "1a", 0, 0, 0], ["Zr", "2g", 0, 0, 0.3295], ["Ru", "1d", 0.5, 0.5, 0.5], ["Ru", "2h", 0.5, 0.5, 0.169]], "relaxed_in": "r²SCAN", "starting_structure": "a calculated one from the Open Quantum Materials Database"}, "values": {"sites": {"Ru1": {"isomer_shift_mm_per_s": -0.06, "quadrupole_coupling_mm_per_s": -0.05, "Vzz_1e21_V_per_m2": -0.65, "asymmetry": 0, "Vzz_axis": "along c"}, "Ru2": {"isomer_shift_mm_per_s": -0.08, "quadrupole_coupling_mm_per_s": -0.02}}, "mean_isomer_shift_mm_per_s": -0.07}, "ground_state": {"method": "r²SCAN", "program": "dft", "energy_above_hull_meV_per_atom": 8, "magnetic_order": "none"}, "notes_on_the_results": {"notes": ["At Ru1, a coarser mesh of k-points changes the quadrupole coupling by 0.01 mm/s.", "At Ru2, a coarser mesh of k-points changes the quadrupole coupling by 0.01 mm/s.", "So its gradient, in 10²¹ V/m², isn't given as a value: Vzz = −0.31 along c and η = 0.", "By Löwdin's projections, Ru1's d orbitals hold 7.44 electrons, and dxy + dx²−y² − (dxz + dyz)/2 − dz² is +0.01, with z along the axis of Vzz; Ru2's d orbitals hold 7.50 electrons, and dxy + dx²−y² − (dxz + dyz)/2 − dz² is −0.01, with z along the axis of Vzz. These counts move charge from anions to cations, so they compare only between sites with like neighbours, and to about 0.03 electron. A positive imbalance makes Vzz more positive, but uneven p orbitals, which aren't counted, often outweigh it.", "The remaining notes are on the crystal's structure and ground state.", "The crystal lies 8 meV per atom above another structure of this formula, one from Alexandria in space group P-3m1."]}, "run_times": {"this_property": ["r²SCAN single point with electric field gradients (6 atoms, 3,888 k-points): 14 s on 16 vCPUs (AMD EPYC).", "r²SCAN single point with electric field gradients (6 atoms, 1,800 k-points): 17 s on 4 vCPUs (AMD EPYC).", "r²SCAN single point (6 atoms, 864 k-points): 15 s on 4 vCPUs (AMD EPYC).", "Together these used 5.9 vCPU-minutes."]}}